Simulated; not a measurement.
{"formula": "Sc3Rh2Ga", "space_group": "P4/mmm", "property": "optical response and colour of a metal", "method": {"name": "r²SCAN", "program": "dft", "known_error": "In our tests on 21 metals, its reflectance near 633 nm missed the measured one by 4 percentage points in the median, but by 19 to 28 in copper, TiN and AuAl₂, and in an earlier test by 38 in VN."}, "notes": ["The spectrum is that of independent particles, without local fields or spin–orbit coupling. The free electrons' damping isn't calculated, but taken as 0.1 eV. The transitions between bands are smeared by 0.1 eV, and their lifetimes, which would smooth peaks and dips, are left out.", "A reflectance is a flat surface's at normal incidence, and the colour is that of its mirror reflection in daylight. They and ε are means over polarisations. The film is free-standing and has that mean ε, and the sunlight is AM1.5G. The sphere is far smaller than the wavelength, and a value for a range is a mean over photon energy.", "The lowest plasmon is taken as the first energy at which ε₁ rises through zero with an ε₂ under 2, or under 5 if that zero is sharp. The strongest peak of energy loss can lie far higher. Over 8 eV ε₁ often grazes zero, so the plasmon can be many eV wide, and another zero could have counted. Its energy hasn't been tested against measurement."], "values": {"unscreened_plasma_energy_of_free_electrons_eV": 4.27, "least_unscreened_plasma_energy_over_polarisations_eV": 3.87, "polarisation_of_plasmon_and_onset": "across c", "lowest_plasmon_eV": 12.97, "interband_onset_eV": null, "reflectance_percent": {"450 nm": 40, "550 nm": 46, "633 nm": 54, "650 nm": 55}, "permittivity_at_633_nm": {"ε1": -3.1, "ε2": 15}, "interband_ε2": {"0.5 eV": 42, "0.75 eV": 34, "1 eV": 37, "1.25 eV": 30, "1.5 eV": 23, "2 eV": 14, "3 eV": 10, "5 eV": 12}, "plasmonic_quality_−ε1/ε2_at_633_nm": 0.21, "colour_CIELAB": {"L*": 74, "a*": 3, "b*": 8, "C*": 9}, "sunlight_absorbed_by_an_opaque_piece_percent": 44, "daylight_through_a_10_nm_film_percent": 34, "width_of_hyperbolic_range_eV": 0.0, "absorption_of_a_small_sphere_in_water_um2_per_um3": {"400 to 700 nm": 19, "700 to 1350 nm": 5.7}, "mean_interband_ε2_from_800_to_2500_nm": 33}, "structure": {"cell": {"a": 3.248, "c": 9.824}, "sites": [["Sc", "1a", 0, 0, 0], ["Sc", "2g", 0, 0, 0.3231], ["Rh", "2h", 0.5, 0.5, 0.1649], ["Ga", "1d", 0.5, 0.5, 0.5]], "relaxed_in": "r²SCAN", "starting_structure": "a calculated one from the Alexandria database"}, "ground_state": {"method": "r²SCAN", "program": "dft", "energy_above_hull_meV_per_atom": 15, "magnetic_order": "none"}, "notes_on_the_results": {"notes": ["The free electrons' plasma energy is 4.27 eV (4.5 across c and 3.9 along c). The plasmon is given for light polarised across c, where the crystal conducts best. That polarisation's ε₁ first rises through zero at 2.28 eV, but with an ε₂ of 13 that is too damped to count as a plasmon. The lowest zero that is sharp, or has little loss, is the plasmon at 12.97 eV.", "Up to 8 eV, the mean ε₂ of the transitions between bands has a local peak of 20 at 4.4 eV. For light polarised across c, the ε₂ of the transitions between bands is already over 1 at 0.3 eV, the lowest energy that is looked at, so no onset is given. A clear window, in which it stays under 1 just above the plasmon, is looked for only where the plasmon lies under 5 eV.", "At 633 nm, depending on the polarisation, it reflects 52% across c and 56% along c, a contrast of 4 points.", "Between 0.5 and 5 eV, a small sphere of it in water absorbs with its most prominent peak at 2.80 eV, where its cross-section for each volume is 22 μm² per μm³ and ε is 2.2 + 10i. By 5 eV that cross-section has risen further, to 44. The sphere's plasmon needs ε₁ near −3.5 and a small ε₂.", "From 0.58 eV to 1.05 eV, ε₁ is negative for one polarisation and positive for another, and that is the widest of several such stretches. But to count as hyperbolic it has to be larger in size than ε₂ in both, and no such range is 0.05 eV wide. Within that stretch it comes nearest at 0.74 eV, where ε is −23 + 32i across c and 11 + 51i along c."]}, "run_times": {"this_property": ["r²SCAN single point with independent-particle optics (6 atoms, 588 k-points, 147-point k-mesh for the optics, 99 bands, k·p interpolation between the k-points): 50 s on 4 vCPUs (AMD EPYC)."]}}